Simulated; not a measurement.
{"formula": "La3InN", "space_group": "Pm-3m", "property": "surface energy and work function", "of": {"face": "(1 1 1)", "terminations": ["La3In, with N at 1.48 Å beneath it as cut", "N, with La3In at 1.48 Å beneath it as cut"]}, "method": {"name": "r²SCAN+rVV10 on a slab", "program": "dft", "known_error": "In our r²SCAN tests, work functions were 0.2 eV too low on average and up to 0.7 (37 faces of 16 crystals), and five elements' mean surface energies within 21% of measurement; compounds' are untested."}, "notes": ["The surface stress is rough: in our test on one face of a metal, it went from 0.8 to 1.9 N/m with the mesh and the thickness.", "The cut breaks 13.2 La–In (3.62 Å), 13.2 La–La (3.62 Å) and 6.6 La–N (2.56 Å) bonds per nm², for the two new faces together.", "The slab's two sides differ, so its energy and stress are their means, and any pair of numbers is in the order of the terminations.", "The slab is bare and stoichiometric. A learned potential (PET-OMat) chose its cut and starting positions, from which r²SCAN+rVV10 relaxed it, with its middle held. A reconstruction may have been missed, and no other thickness was tried."], "structure": {"cell": {"a": 5.118}, "sites": [["La", "3c", 0, 0.5, 0.5], ["In", "1a", 0, 0, 0], ["N", "1b", 0.5, 0.5, 0.5]], "relaxed_in": "r²SCAN+rVV10", "starting_structure": "a measured one from the Crystallography Open Database", "slab": {"atoms": 25, "thickness_A": 14.8, "surface_cell": {"a": 7.24, "b": 7.24, "gamma": 60.0}}}, "values": {"mean_surface_energy_J_per_m2": 1.25, "work_function_eV": [3.11, 3.35], "mean_tensile_surface_stress_averaged_over_directions_N_per_m": 0.6, "outer_atoms_move_out_from_slab_middle_A": [{"La": 0.02, "In": -0.13}, {"N": -0.76}]}, "ground_state": {"method": "r²SCAN+rVV10", "program": "dft", "energy_above_hull_meV_per_atom": 0, "magnetic_order": "none"}, "notes_on_the_results": {"notes": ["Another cut of this face gives 1.23 J/m²."]}, "run_times": {"this_property": ["The learned potential PET-OMat, first guess at the structure, which DFT may not use (5 atoms): 9 s on 4 vCPUs (AMD EPYC).", "The learned potential PET-OMat, screening and relaxations of candidate slabs, 3 runs (at most 112 atoms): from 33 s (1 face) to 77 s (7 faces) on 16 vCPUs, summing to 2.5 min.", "r²SCAN+rVV10 relaxation in a fixed cell, 4 runs (cell with vacuum): from 23 s (15 atoms, 64 k-points, 5 steps) to 94 s (50 atoms, 15 k-points, 6 steps) on 16 vCPUs (AMD EPYC), summing to 3.8 min.", "r²SCAN+rVV10 single point, 5 runs: from 22 s (15 atoms, 121 k-points, cell with vacuum) to 1.7 min (50 atoms, 40 k-points, cell with vacuum) on 16 vCPUs (AMD EPYC), summing to 4.4 min.", "r²SCAN+rVV10 single point, 3 runs (5 atoms): from 17 s (1,573 k-points) to 40 s (1,584 k-points) on 4 vCPUs (AMD EPYC), summing to 79 s.", "Together these used 2.9 vCPU-hours.", "These runs were for 4 cuts of its faces together."]}}